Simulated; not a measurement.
{"series": "Fe through openings in monolayer 1T-PtSe₂", "what_changes": "the opening", "about": "These values are gathered from the members' own records, and the series may have further members that aren't given here. A pair of members is compared in the methods that have both. The methods disagree on it if two put it in opposite orders, each by more than any stated margin, and it's otherwise too close to tell if one is within that margin. Signs are counted likewise. A percentage is null where the mean size is within the margin. Agreement between methods doesn't show that they're right.", "quantities": [{"quantity": "the barrier for one neutral atom to pass through, from where it lands on the upper face (0 where it falls into the opening; a low one can hide a deep trap, as it leaves out the energy to get away), in eV", "methods_and_checks": ["Plane-wave PAW DFT in our DFT code, on a neutral, free-standing sheet. r²SCAN+rVV10 (in TaS₂ and NbS₂, rev-vdW-DF2) relaxed the minima and paths, which the learned potential PET-MAD-S 1.6 proposed, and the other functionals are single points at its structures. The barriers are unchecked, as we found no measured one for a metal's passage through a known opening. Against related measurements, mostly on supported sheets or bulk crystals, r²SCAN+rVV10 missed two of our marks. Taking a top under the free atom's energy plus 0.3 eV as passable, it gave 4 of 5 reported outcomes (3 of them inferred with DFT's help), but not the only one that was blocked, Au at bilayer silica. For K on graphene it gave a binding 46% (0.46 eV) stronger, and a height just over 7% lower, than those on graphite, against marks of 25% and 7%. It met our marks on 6 bond lengths in graphene's holes (1.2% off on average; 4 are EXAFS fits of N-doped carbon powders) and on adatoms' sites and magnetism (5 of 6 right, but not Co's site). The search can miss a lower path or minimum. A second one, with other random starts and twice the effort, moved 5 of 58 random cases' barriers by over 0.1 eV: one down by 0.4 eV (53%), and four up by 8 to 14%. Another learned potential led DFT to a barrier over 0.1 eV lower in 2 of 27 (by 4 to 5%), and to such a deeper minimum in 1 of 28 (by 7% of its binding). Cells about twice as large moved 10 barriers by 0.05 eV on average (1.5% of their mean, but 45% of the smallest), and their binding energies by up to 7%, though the cases that depend most on the k-mesh weren't among them. In 4 cases VASP, on the same structures, differed by up to 0.02 eV in the barrier (at most 8%) and up to 0.13 eV in the binding energy (29% of that one)."], "members": [{"member": "no defect", "note": "A trap lies on the path, out of which the atom has to climb about 1.2 eV in r²SCAN+rVV10, more than the barrier from above. The finer k-mesh moved r²SCAN+rVV10's barrier from 0.22 to 0.12 eV, so it probably depends on the cell's size too. On that mesh the guest leaves a band partly filled, which at this coverage costs an energy that a lone atom wouldn't pay.", "r²SCAN+rVV10": 0.12, "HSE06+rVV10": 0.05, "rev-vdW-DF2": 0.11, "RPBE": 0.13}, {"member": "one Pt vacancy", "note": "From above the atom relaxes as far as it does from below, so no barrier was found on the way in. What holds it back is the depth of its minimum. Another drop stopped further out, at a height of 1.7 Å and 1.9 eV higher in r²SCAN+rVV10, and the hop in from there wasn't climbed. From below, another drop stopped further out, at a height of -1.2 Å and 3.1 eV higher in r²SCAN+rVV10, and the hop in from there wasn't climbed. In r²SCAN+rVV10 the opening holds the atom 5.5 eV more tightly than the perfect sheet does, so getting away costs more than passing. The finer k-mesh moved r²SCAN+rVV10's binding energy from 7.19 to 7.63 eV, so it probably depends on the cell's size too.", "r²SCAN+rVV10": 0.0}, {"member": "one Se vacancy in the upper face", "note": "On the way from below the atom meets a trap, out of which it has to climb about 1.4 eV in r²SCAN+rVV10, more than the barrier from that side. In r²SCAN+rVV10 the cell's moment is 2 μB at the upper landing and 4 at the top, so the barrier assumes that the spin changes freely on the way. In r²SCAN+rVV10 the opening holds the atom 2.3 eV more tightly than the perfect sheet does, so getting away costs more than passing. One end of the highest band was in another electronic state than its minimum, and 0.16 eV from it.", "r²SCAN+rVV10": 1.81, "HSE06+rVV10": 1.88, "rev-vdW-DF2": 1.64, "RPBE": 1.45}, {"member": "two Se vacancies, one in each face and as close as they can be", "note": "In r²SCAN+rVV10 the opening holds the atom 2.7 eV more tightly than the perfect sheet does, so getting away costs more than passing.", "r²SCAN+rVV10": 0.84, "HSE06+rVV10": 0.99, "rev-vdW-DF2": 0.64, "RPBE": 0.55}], "agreement": {"margin": 0.1, "all methods": {"on_each_member's_sign": {"agree": 2, "disagree": 0, "too_close_to_tell": 1}, "on_each_pair's_order": {"agree": 3, "disagree": 0}}, "HSE06+rVV10 against r²SCAN+rVV10": {"on_each_member's_sign": {"agree": 2, "disagree": 0, "too_close_to_tell": 1}, "on_each_pair's_order": {"agree": 3, "disagree": 0}, "mean_difference": 0.05, "mean_absolute_difference_as_percent_of_the_mean_size": 10.5, "mean_absolute_difference_in_changes_between_members_as_percent_of_their_mean_size": 13.0}, "rev-vdW-DF2 against r²SCAN+rVV10": {"on_each_member's_sign": {"agree": 3, "disagree": 0}, "on_each_pair's_order": {"agree": 3, "disagree": 0}, "mean_difference": -0.127, "mean_absolute_difference_as_percent_of_the_mean_size": 13.7, "mean_absolute_difference_in_changes_between_members_as_percent_of_their_mean_size": 11.2}, "RPBE against r²SCAN+rVV10": {"on_each_member's_sign": {"agree": 3, "disagree": 0}, "on_each_pair's_order": {"agree": 3, "disagree": 0}, "mean_difference": -0.213, "mean_absolute_difference_as_percent_of_the_mean_size": 23.8, "mean_absolute_difference_in_changes_between_members_as_percent_of_their_mean_size": 21.9}}}, {"quantity": "the atom's binding energy in the deepest minimum that was found at the opening with the sheet's atoms in their places, from the free atom (positive where it binds), in eV", "methods_and_checks": ["Plane-wave PAW DFT in our DFT code, on a neutral, free-standing sheet. r²SCAN+rVV10 (in TaS₂ and NbS₂, rev-vdW-DF2) relaxed the minima and paths, which the learned potential PET-MAD-S 1.6 proposed, and the other functionals are single points at its structures. The barriers are unchecked, as we found no measured one for a metal's passage through a known opening. Against related measurements, mostly on supported sheets or bulk crystals, r²SCAN+rVV10 missed two of our marks. Taking a top under the free atom's energy plus 0.3 eV as passable, it gave 4 of 5 reported outcomes (3 of them inferred with DFT's help), but not the only one that was blocked, Au at bilayer silica. For K on graphene it gave a binding 46% (0.46 eV) stronger, and a height just over 7% lower, than those on graphite, against marks of 25% and 7%. It met our marks on 6 bond lengths in graphene's holes (1.2% off on average; 4 are EXAFS fits of N-doped carbon powders) and on adatoms' sites and magnetism (5 of 6 right, but not Co's site). The search can miss a lower path or minimum. A second one, with other random starts and twice the effort, moved 5 of 58 random cases' barriers by over 0.1 eV: one down by 0.4 eV (53%), and four up by 8 to 14%. Another learned potential led DFT to a barrier over 0.1 eV lower in 2 of 27 (by 4 to 5%), and to such a deeper minimum in 1 of 28 (by 7% of its binding). Cells about twice as large moved 10 barriers by 0.05 eV on average (1.5% of their mean, but 45% of the smallest), and their binding energies by up to 7%, though the cases that depend most on the k-mesh weren't among them. In 4 cases VASP, on the same structures, differed by up to 0.02 eV in the barrier (at most 8%) and up to 0.13 eV in the binding energy (29% of that one)."], "members": [{"member": "no defect", "note": "The finer k-mesh moved r²SCAN+rVV10's barrier from 0.22 to 0.12 eV, so it probably depends on the cell's size too. On that mesh the guest leaves a band partly filled, which at this coverage costs an energy that a lone atom wouldn't pay.", "r²SCAN+rVV10": 3.12, "HSE06+rVV10": 2.26, "rev-vdW-DF2": 2.99, "RPBE": 2.41}, {"member": "one Pt vacancy", "note": "The finer k-mesh moved r²SCAN+rVV10's binding energy from 7.19 to 7.63 eV, so it probably depends on the cell's size too.", "r²SCAN+rVV10": 7.63, "HSE06+rVV10": 6.85, "rev-vdW-DF2": 7.2, "RPBE": 6.48}, {"member": "one Se vacancy in the upper face", "note": "One end of the highest band was in another electronic state than its minimum, and 0.16 eV from it.", "r²SCAN+rVV10": 4.5, "HSE06+rVV10": 3.98, "rev-vdW-DF2": 4.26, "RPBE": 3.46}, {"member": "two Se vacancies, one in each face and as close as they can be", "r²SCAN+rVV10": 4.88, "HSE06+rVV10": 4.26, "rev-vdW-DF2": 4.49, "RPBE": 3.74}], "agreement": {"margin": 0.1, "all methods": {"on_each_member's_sign": {"agree": 4, "disagree": 0}, "on_each_pair's_order": {"agree": 6, "disagree": 0}}, "HSE06+rVV10 against r²SCAN+rVV10": {"on_each_member's_sign": {"agree": 4, "disagree": 0}, "on_each_pair's_order": {"agree": 6, "disagree": 0}, "mean_difference": -0.695, "mean_absolute_difference_as_percent_of_the_mean_size": 13.8, "mean_absolute_difference_in_changes_between_members_as_percent_of_their_mean_size": 8.5}, "rev-vdW-DF2 against r²SCAN+rVV10": {"on_each_member's_sign": {"agree": 4, "disagree": 0}, "on_each_pair's_order": {"agree": 6, "disagree": 0}, "mean_difference": -0.297, "mean_absolute_difference_as_percent_of_the_mean_size": 5.9, "mean_absolute_difference_in_changes_between_members_as_percent_of_their_mean_size": 7.5}, "RPBE against r²SCAN+rVV10": {"on_each_member's_sign": {"agree": 4, "disagree": 0}, "on_each_pair's_order": {"agree": 6, "disagree": 0}, "mean_difference": -1.01, "mean_absolute_difference_as_percent_of_the_mean_size": 20.1, "mean_absolute_difference_in_changes_between_members_as_percent_of_their_mean_size": 10.2}}}]}